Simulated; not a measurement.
{"defect": "interstitial O", "place": "0.1 Å into the Si from interface 2, Si(110) under SiO₂", "stack": "SiO₂ on Si(110)", "series": ["interstitial O in a stack of SiO₂ on Si(110), by its depth at interface 2, Si(110) under SiO₂"], "model": "The clean cell has 231 atoms and is 10.9 × 11.5 Å in the plane. It repeats 19 Å of Si and 12 Å of amorphous SiO₂, with no vacuum. In the plane the Si has r²SCAN's lattice constant (a = 5.444 Å). The film is one small, fully bonded network of about 2.3 g/cm³, which stands in for the glass. The channel's atoms with one, two and three bonds to O number 10, 1 and 0 at interface 1, and 10, 0 and 0 at interface 2. The cell is one of 48 networks that were annealed by switching bonds under a model of springs, with six H atoms on chosen sorts of site. The learned potential PET-MAD relaxed the lowest, and r²SCAN chose among eight for a low energy, a clean gap, a small field in the channel and a usual density. The cell was aged until 47 anneals and pushes with PET-MAD proposed nothing that r²SCAN put 0.01 eV lower. r²SCAN then relaxed its atoms and its period. A real interface has many local structures, and this is only one.", "method": "Plane-wave PAW DFT in our DFT code, with waves that fade out about a cutoff of 510 eV and end at 561, the one k-point (¼, ¼, ¼) and 0.01 eV of Gaussian smearing. The meta-GGA r²SCAN and the screened hybrid HSE06 each relaxed all the atoms, at a fixed lattice. The learned potential PET-MAD, which knows no charge, relaxed 78 starts near this site and proposed 15 forms. Rough neutral single points, and then the relaxed states' orbitals, suggested which charges could be stable with the Fermi level between about -1.6 and 2.7 eV on HSE06's scale below. No charge past ±4 was tried, nor past ±2 in a cell that differs from the clean one only by an O atom or an added H. r²SCAN relaxed the likeliest forms, and some that were built by rule, with the charge +1 or 0. In each charge that it held, it also relaxed any new form among the lowest two that another learned potential found from those forms and 32 or more distortions. That search had two rounds, whose starts and forms are counted together, repeats included. The second had more and other distortions, and handed up to twice as many forms to r²SCAN. HSE06 relaxed the lowest of them and further starts, with the charge +1 or 0. Each charge's lowest state was then solved again, in every functional, with a free spin and a search for lower electronic states. A charge counts only if it stays at the defect. Its periodic images are removed by this study's own solution of Komsa and Pasquarello's model, with a Gaussian charge and a fitted dipole between layers of calculated permittivity, lined up at the far atoms. As a check, HSE06 relaxed each state again in a cell of twice the area, without that search. A layer's band edges are calculated apart, in the same functional on a k-mesh, and lined up by the potential at its inner atoms. They are the bulk material's, and lack a thin layer's confinement, though a monolayer's are those of the lone sheet. A crystal's have r²SCAN's shift from spin–orbit coupling, which nothing else has, and a glass's lie in the tails of its bands. No energy has vibrations or temperature.", "known_errors": "Against 10 measured levels of dangling bonds at Si and SiC under SiO₂, HSE06 was 0.58 eV off on average (28% of the gap). That failed our check, as it did no better between like cases than predicting no change. On Si its +1/0 levels were on average 0.31 eV too low (28%), and its 0/−1 levels 0.13 eV too high (12%). On SiC those of a C adatom over a second-layer C, which may not be the measured centre, were 2.01 eV too high (62%). Against 46 measured levels of main-group defects in bulk crystals, placed in the middle of such stacks' channels, HSE06 gave a value for 43, and was 0.13 eV off on average (7% of the gap). That missed our marks, but beat predicting no change between like cases. Against 24 measured levels of transition metals placed likewise, HSE06 was 0.18 eV off on average (13% of the gap). That passed our check. Against 9 measured levels in insulators, which are less surely assigned, HSE06 gave a value for 7, and was 0.54 eV off on average (8% of the insulator's calculated gap), mostly too low. That missed our marks, but beat predicting no change between like cases. Against 36 measured valence offsets at insulators, HSE06 was 0.73 eV off on average (36% of their size), mostly too low. That missed our marks, but beat predicting no change between like cases. HSE06's isotropic hyperfine couplings were a median of 22% from 9 measured ones. That missed our marks, but beat predicting no change between like cases. This stack's HSE06 barrier for holes from Si into amorphous SiO₂, as a mean over its interfaces, is 0.91 eV (20%) under the median of 4 laboratories' measurements. This stack's HSE06 barrier for electrons from the valence edge of Si into amorphous SiO₂, as a mean over its interfaces, is 0.33 eV (8%) under the median of 2 laboratories' measurements. A 4×4 k-mesh moved r²SCAN's formation energies of seven defects by up to 0.03 eV (about 1%) in a stack on Si that is 12 Å wide, and a Si vacancy's by 0.18 eV (about 5%) in one of 11 Å. The search for forms had one round unless the method says two, and it can miss a lower one, above all in a glass. After one round, a harder search put some charge over 0.1 eV lower in r²SCAN in 18 of 70 random defects, by 0.55 eV on average (19% of those formation energies) and up to 1.3. After two, a third round did so in 8 of 50 others, by 0.47 eV on average (23% of those formation energies) and up to 1.0. A state with fewer than two unpaired electrons had our DFT code's light search for lower electronic states, and its standard one lowered none of 180 such states. In 139 defects, VASP's r²SCAN levels on the same structures differed by 0.02 eV on average (0.8% of the first layer's HSE06 gap).", "notes": ["In HSE06's charge 0 the added atom has displaced one of the stack's own, which leaves O221 as the interstitial. ", "None of the other charges that were tried gave HSE06 a deep level in that range. This cell can't show a shallow level.", "The defect may have further levels in its own layer's wider gap, since a charge whose orbital lies in the bands of Si can't be kept on it here."], "conventions": "Edges, levels and orbitals count from each functional's own valence edge of Si, where that layer comes nearest to the defect. A formation energy has the Fermi level there, and exchanges atoms with O₂ molecules. Atoms keep their numbers in the clean stack. The near atoms' places count from the defect's centre, with z across the layers. Each is at its periodic image nearest that, so a bond may cross the cell's edge. An IAO charge is an atom's charge in our DFT code's intrinsic atomic orbitals.", "band_edges_eV": {"HSE06": {"Si": {"valence": 0.0, "conduction": 1.13}, "amorphous SiO₂": {"valence": -3.6, "conduction": 3.87}}, "HISS": {"Si": {"valence": 0.0, "conduction": 1.41}, "amorphous SiO₂": {"valence": -4.09, "conduction": 4.45}}, "TASK": {"Si": {"valence": 0.0, "conduction": 1.0}, "amorphous SiO₂": {"valence": -3.38, "conduction": 5.12}}, "r²SCAN": {"Si": {"valence": 0.0, "conduction": 0.76}, "amorphous SiO₂": {"valence": -3.02, "conduction": 3.34}}, "G₀W₀ from HSE06, in the bulk crystal, on HSE06's scale, with no like correction to the defect's levels": {"known_error": "G₀W₀'s edges aren't shown to be better than the hybrids'. It has no vertex terms or vibrations, its gap of Si is 1.41 eV, or 26% over the 1.12 measured at room temperature, and a start from r²SCAN made seven crystals' gaps 6 to 15% narrower.", "Si": {"valence": -0.55, "conduction": 0.86}}}, "lowest held charges as the Fermi level rises through the gap of Si": {"HSE06": ["0"], "HISS": ["0"], "TASK": ["0"], "r²SCAN": ["0"]}, "charge_states": [{"charge": "0", "formation_energy_eV": {"HSE06": -3.63, "HISS": -3.97, "r²SCAN": -3.8}, "in_HSE06": {"net_spin_moment_mu_B": 0, "atoms": [{"atom": "O232", "bonds_angstrom": {"Si148": 1.62, "Si1": 1.642}, "bond_angles_degrees": [132.1], "iao_charge": -0.9}, {"atom": "Si1", "bonds_angstrom": {"O221": 1.611, "O232": 1.642, "Si3": 2.332, "Si23": 2.396}, "bond_angles_degrees": [102.1, 103.0, 110.9, 112.8, 113.5, 113.9], "iao_charge": 1.04, "iao_charge_in_the_clean_stack": 0.53}, {"atom": "Si7", "bonds_angstrom": {"O221": 1.611, "O174": 1.624, "Si9": 2.31, "Si18": 2.322}, "bond_angles_degrees": [101.5, 102.1, 109.3, 113.1, 113.1, 117.2], "iao_charge": 1.04, "iao_charge_in_the_clean_stack": 0.51}, {"atom": "Si148", "bonds_angstrom": {"O213": 1.6, "O181": 1.602, "O195": 1.618, "O232": 1.62}, "bond_angles_degrees": [106.2, 109.1, 109.3, 109.3, 109.8, 113.0], "iao_charge": 1.83, "iao_charge_in_the_clean_stack": 1.83}, {"atom": "O221", "bonds_angstrom": {"Si1": 1.611, "Si7": 1.611}, "bond_angles_degrees": [146.7], "iao_charge": -0.9, "iao_charge_in_the_clean_stack": -0.89}], "new_bonds_angstrom": {"Si1–O232": 1.64, "Si7–O221": 1.61, "Si148–O232": 1.62}, "broken_bonds_angstrom": {"Si1–Si7": 3.09, "Si148–O221": 3.33}, "largest_move_of_a_host_atom_angstrom": {"within 5 Å": 2.14, "beyond": 0.45}, "included_correction_for_periodic_images_eV": 0.0, "near_atoms_angstrom": {"O232": [0.0, 0.0, 0.0], "Si148": [0.41, -0.12, -1.56], "Si1": [0.9, 0.19, 1.36], "O221": [1.82, 1.46, 1.0], "O213": [-0.69, -0.99, -2.33], "O195": [1.85, -0.84, -1.7], "O181": [0.45, 1.3, -2.31], "O216": [0.4, -3.17, 0.0], "O231": [-2.89, -1.5, -0.1], "Si3": [2.48, -1.49, 1.67], "Si23": [-0.44, 0.49, 3.33], "O198": [-2.82, 2.52, -0.09], "Si4": [1.09, -3.33, 1.5], "Si5": [-3.38, -1.41, 1.49], "O173": [3.69, -1.41, 0.54], "Si151": [2.37, -2.18, -2.45], "Si16": [-1.83, -1.42, 3.33], "Si7": [2.66, 2.72, 1.57], "Si9": [1.04, 4.37, 1.59], "O174": [3.77, 2.94, 0.41], "Si18": [3.72, 2.46, 3.62]}}, "change of HSE06's formation energy in a cell of twice the area, eV": -0.04, "higher_forms_without_the_electronic_search": {"r²SCAN": [{"eV_higher": 0.11, "net_spin_moment_mu_B": 0, "new_bonds_angstrom": {"Si1–O232": 1.64, "Si23–O221": 1.63, "Si148–O232": 1.61}, "broken_bonds_angstrom": {"Si1–Si23": 3.22, "Si148–O221": 4.08}}, {"eV_higher": 0.28, "net_spin_moment_mu_B": 0, "new_bonds_angstrom": {"Si1–O232": 1.65, "Si3–O221": 1.6, "Si148–O232": 1.63}, "broken_bonds_angstrom": {"Si1–Si3": 3.15, "Si148–O221": 3.25}}, {"eV_higher": 0.6, "net_spin_moment_mu_B": 0, "new_bonds_angstrom": {"Si1–O232": 1.66, "Si7–O221": 1.61, "Si18–O221": 1.63, "Si148–O232": 1.62}, "broken_bonds_angstrom": {"Si1–O221": 3.04, "Si7–Si18": 3.17, "Si148–O221": 5.34}}, {"eV_higher": 2.58, "net_spin_moment_mu_B": 0, "new_bonds_angstrom": {"Si5–O232": 1.66, "Si10–O232": 1.71}, "broken_bonds_angstrom": {"Si5–Si6": 3.42, "Si10–Si12": 2.85}}]}}], "to_add_to_HSE06's_formation_energies_eV": {"with O from amorphous SiO₂ that is in equilibrium with the element Si": 4.29}, "charges_tried_and_not_held": {"HSE06": {"+1": "a hole lay in the stack's own filled states, wholly or in part"}, "r²SCAN": {"+1": "a hole lay in the stack's own filled states, wholly or in part"}}, "agreement_of_the_functionals": {"formation_energies_of_one_sign": "1 of 1"}, "run_times": ["r²SCAN relaxation in our DFT code (231 atoms): 48 s on 16 vCPUs (AMD EPYC).", "search of the defect's forms with the learned potential PET-MAD, 2 runs (232 atoms): 384 to 429 s each on 16 vCPUs (Intel Xeon).", "r²SCAN single point with a search for lower states in our DFT code (231 atoms): 91 s on 16 vCPUs (AMD EPYC).", "r²SCAN rough single points on the proposed forms in our DFT code, 4 runs (232 atoms): 68 to 189 s each on 16 vCPUs (AMD EPYC 9755, Intel Xeon 6975P-C).", "r²SCAN relaxation in our DFT code, 9 runs (231 to 232 atoms): 10 to 13 s each on one H100.", "relaxations with a learned potential, and not DFT, 2 runs (232 atoms): 7 to 13 s each on one shared H100.", "r²SCAN single point with a search for lower states in our DFT code (232 atoms): 11 s on one H100.", "HSE06 relaxation in our DFT code (231 atoms): 241 s on 16 vCPUs (AMD EPYC).", "HSE06 single point with a search for lower states in our DFT code, 2 runs (231 to 232 atoms): 29 to 36 s each on one H100.", "HSE06 relaxation in our DFT code, 3 runs (232 to 463 atoms): 14 to 30 s each on one H100.", "HISS single point with a search for lower states in our DFT code, 2 runs (231 to 232 atoms): 43 to 59 s each on one H100.", "TASK single point with a search for lower states in our DFT code (232 atoms): 10 s on one H100.", "TASK single point with a search for lower states in our DFT code (231 atoms): 85 s on 16 vCPUs (AMD EPYC).", "HSE06 relaxation in our DFT code (462 atoms): 34 s on one H200."]}